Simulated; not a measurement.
{"material": "amorphous Ga₀.₆Ta₀.₄O₁.₆₃N₀.₁₈ on 4H-SiC", "family": "amorphous insulators on GaN and silicon carbide", "design": {"channel": "4H-SiC", "host": "Ga", "guest": "Ta", "share": 0.4, "nitrogen": 0.1}, "what": "one cell of amorphous Ga₀.₆Ta₀.₄O₁.₆₃N₀.₁₈", "formula": "Ga24Ta16N8O64", "method": "Quenched from the melt with the learned potential PET-MAD, which also gave the vibrations, and relaxed with its cell in r²SCAN (our DFT code). The gap with vibrations is from one snapshot, so its difference from the gap at rest is noisy. A gap is at Γ. It passes over one filled level for every 20 anions, and up to as many empty ones that are spread over fewer than ten atoms. The optical permittivity is from r²SCAN in VASP.", "check_against_measurements": {"summary": "Barriers for holes were compared with 18 photoemission values from three groups, mostly of simple oxides on GaN. A change of insulator within one group's values was 0.63 eV off, against 1.03 eV for predicting no change, but among the metal oxides alone it was hardly better than predicting no change. Barriers for electrons failed the same check (1.6 eV off, no better than no change), and oxynitrides, the interface's own dipole and the other properties are unchecked.", "properties": {"barrier for holes": {"bar": "missed, with an error in a change of 0.63 eV, where 0.5 was allowed and predicting no change gives 1.03", "least_change_taken_as_resolved": "0.65 eV"}}, "failed": {"barrier for electrons": "an error in a change of 1.63 eV, against a bar of 0.50 and 1.60 for predicting no change"}}, "known_limit": "Against 12 measured cases on GaN and SiC, ten of this method's conduction edges were within about 0.8 eV, as often high as low. MgO's was about 3 eV too low, and that of an oxide of Al and Ti 1.5 eV too high. So a change in the barrier for electrons between insulators was no better than predicting none.", "caveats": ["By our own rule, a cell is partly crystallised if its cations' strongest Bragg peak is over half a perfect crystal's. Glassy ones have 0.15 to 0.4 of it, and some lie between.", "The hybrid's gaps of these glasses can miss those of real films by about 2 eV either way. Silica's is 9.9 eV against a measured 8.9 (Afanas'ev and Stesmans, 2000), and MgO's barriers on GaN are 2.3 eV for holes and 0.1 for electrons, against a measured 1.2 and 2.8 (Supardan and colleagues, 2019)."], "quench_ps": 14.4, "partly_crystallised": false, "density_g_cm3": 6.183, "optical_permittivity_zz": 3.812, "gap_ev": {"r2scan": 3.555, "hse06": 4.561, "dielectric_dependent_pbe0": 5.422, "dielectric_dependent_pbe0_with_vibrations": 5.269}, "cations": {"Ga": {"anions_around": 4.375, "median_bond_angstrom": 1.89}, "Ta": {"anions_around": 5.812, "median_bond_angstrom": 1.995}}, "largest_force_left_ev_angstrom": 0.052, "structure_from_learned_potential": {"lattice_angstrom": [[11.582, 0.0, 0.0], [0.0, 11.582, 0.0], [0.0, 0.0, 11.582]], "sites_fractional": [["Ga", 0.4109, 0.9173, 0.6075], ["O", 0.2204, 0.527, 0.3675], ["Ta", 0.0225, 0.4056, 0.0305], ["O", 0.9191, 0.5675, 0.1995], ["Ta", 0.4745, 0.5652, 0.0848], ["Ga", 0.4395, 0.8285, 0.0349], ["Ga", 0.4687, 0.3003, 0.0557], ["O", 0.947, 0.784, 0.8491], ["O", 0.0379, 0.2039, 0.7936], ["N", 0.4468, 0.1438, 0.06], ["O", 0.6598, 0.1785, 0.6786], ["Ga", 0.9864, 0.1206, 0.6696], ["Ta", 0.3668, 0.1986, 0.6302], ["O", 0.8323, 0.6329, 0.9471], ["O", 0.4354, 0.9309, 0.4511], ["O", 0.463, 0.1971, 0.4596], ["O", 0.4319, 0.6231, 0.4666], ["Ta", 0.0482, 0.5762, 0.2882], ["O", 0.4828, 0.326, 0.6743], ["Ga", 0.5502, 0.2919, 0.3674], ["O", 0.4763, 0.0402, 0.2548], ["O", 0.5564, 0.2818, 0.2076], ["Ga", 0.789, 0.7635, 0.8705], ["Ga", 0.815, 0.4403, 0.2162], ["O", 0.3068, 0.3442, 0.5423], ["O", 0.8332, 0.8673, 0.2241], ["O", 0.1259, 0.281, 0.4194], ["O", 0.6956, 0.4693, 0.8238], ["O", 0.7581, 0.2433, 0.8793], ["O", 0.2621, 0.8675, 0.676], ["Ta", 0.8118, 0.9549, 0.0881], ["Ta", 0.6418, 0.3101, 0.7951], ["O", 0.5241, 0.5542, 0.6883], ["O", 0.3185, 0.9227, 0.0779], ["O", 0.6874, 0.2258, 0.4147], ["Ga", 0.583, 0.1252, 0.1591], ["Ga", 0.0474, 0.108, 0.1104], ["O", 0.6203, 0.7501, 0.3603], ["Ta", 0.1999, 0.6783, 0.6509], ["O", 0.0423, 0.1378, 0.2702], ["N", 0.8353, 0.3994, 0.0577], ["O", 0.6249, 0.5114, 0.0758], ["Ta", 0.5896, 0.5773, 0.3849], ["Ga", 0.6735, 0.7716, 0.5897], ["O", 0.2381, 0.7449, 0.4829], ["O", 0.4755, 0.587, 0.249], ["Ga", 0.1172, 0.94, 0.6468], ["Ga", 0.3883, 0.075, 0.3994], ["Ta", 0.3112, 0.6713, 0.3654], ["Ta", 0.155, 0.4313, 0.5068], ["O", 0.9609, 0.4628, 0.8674], ["Ga", 0.0146, 0.2991, 0.3018], ["N", 0.434, 0.8472, 0.8738], ["O", 0.0824, 0.5796, 0.0155], ["Ta", 0.3163, 0.0733, 0.1313], ["Ga", 0.1443, 0.1218, 0.4116], ["Ga", 0.9938, 0.6279, 0.883], ["O", 0.6587, 0.9648, 0.3492], ["Ga", 0.7471, 0.5048, 0.9726], ["O", 0.9779, 0.6886, 0.3874], ["O", 0.0596, 0.7919, 0.6184], ["O", 0.7055, 0.513, 0.3015], ["O", 0.9726, 0.238, 0.0487], ["O", 0.1394, 0.3455, 0.9292], ["N", 0.194, 0.135, 0.0427], ["O", 0.2734, 0.1058, 0.5219], ["O", 0.3782, 0.7946, 0.2842], ["O", 0.6681, 0.6178, 0.533], ["N", 0.7354, 0.1054, 0.1057], ["O", 0.3527, 0.6861, 0.0605], ["O", 0.3426, 0.6752, 0.7443], ["O", 0.7215, 0.3902, 0.6309], ["O", 0.4385, 0.059, 0.6703], ["O", 0.2766, 0.2129, 0.7618], ["Ta", 0.7422, 0.2463, 0.5601], ["O", 0.2763, 0.5332, 0.5996], ["O", 0.2632, 0.084, 0.2969], ["Ta", 0.4921, 0.7094, 0.7901], ["Ta", 0.4344, 0.4633, 0.5817], ["O", 0.1734, 0.0032, 0.8395], ["O", 0.9847, 0.9775, 0.7388], ["O", 0.5259, 0.8108, 0.6414], ["O", 0.5374, 0.3159, 0.9127], ["O", 0.0803, 0.409, 0.1849], ["O", 0.0839, 0.3769, 0.6385], ["O", 0.864, 0.6062, 0.652], ["O", 0.0661, 0.0473, 0.5394], ["O", 0.0834, 0.5881, 0.5581], ["O", 0.6834, 0.7177, 0.7538], ["O", 0.1607, 0.8075, 0.947], ["Ga", 0.0546, 0.3641, 0.7875], ["Ga", 0.1772, 0.1689, 0.8814], ["O", 0.3875, 0.4335, 0.068], ["N", 0.8134, 0.8142, 0.5174], ["O", 0.7403, 0.8766, 0.9661], ["N", 0.9638, 0.9877, 0.0316], ["Ga", 0.0292, 0.9192, 0.8948], ["O", 0.8626, 0.3138, 0.2913], ["Ga", 0.7707, 0.8554, 0.3672], ["Ga", 0.2785, 0.8874, 0.8653], ["Ta", 0.5266, 0.8788, 0.2999], ["Ga", 0.7115, 0.5492, 0.679], ["N", 0.5294, 0.4304, 0.4489], ["O", 0.0175, 0.4581, 0.3999], ["O", 0.5243, 0.6364, 0.9306], ["O", 0.1699, 0.6783, 0.2205], ["Ga", 0.8083, 0.2366, 0.0358], ["O", 0.5545, 0.8482, 0.14], ["O", 0.8921, 0.1986, 0.5753], ["Ta", 0.9426, 0.7009, 0.5483], ["Ga", 0.1896, 0.6954, 0.0596], ["O", 0.1184, 0.6329, 0.7786]]}, "structure_after_r2scan": {"lattice_angstrom": [[11.926, -0.014, -0.003], [-0.014, 12.108, 0.051], [-0.003, 0.051, 10.61]], "sites_fractional": [["Ga", 0.4715, 0.9464, 0.6625], ["O", 0.2301, 0.5392, 0.3484], ["Ta", 0.9935, 0.3636, 0.0574], ["O", 0.9527, 0.4966, 0.1738], ["Ta", 0.4634, 0.5808, 0.0622], ["Ga", 0.4633, 0.8435, 0.0013], ["Ga", 0.451, 0.3148, 0.0319], ["O", 0.9421, 0.7634, 0.8811], ["O", 0.0351, 0.202, 0.7758], ["N", 0.4055, 0.1675, 0.0517], ["O", 0.6632, 0.1995, 0.6354], ["Ga", 0.9748, 0.1015, 0.6685], ["Ta", 0.3735, 0.2145, 0.642], ["O", 0.8279, 0.6129, 0.9739], ["O", 0.4512, 0.9507, 0.483], ["O", 0.4517, 0.2082, 0.4537], ["O", 0.4397, 0.622, 0.4738], ["Ta", 0.0781, 0.5794, 0.2607], ["O", 0.4882, 0.3404, 0.6713], ["Ga", 0.538, 0.2999, 0.3583], ["O", 0.4705, 0.0435, 0.2561], ["O", 0.5386, 0.2899, 0.1843], ["Ga", 0.7882, 0.7383, 0.8869], ["Ga", 0.8182, 0.4267, 0.2426], ["O", 0.3123, 0.3584, 0.5397], ["O", 0.803, 0.8446, 0.1963], ["O", 0.1277, 0.2768, 0.4539], ["O", 0.705, 0.4583, 0.8159], ["O", 0.7696, 0.2364, 0.8546], ["O", 0.227, 0.8376, 0.7129], ["Ta", 0.7763, 0.9525, 0.073], ["Ta", 0.6537, 0.3064, 0.7697], ["O", 0.5119, 0.5579, 0.7039], ["O", 0.3376, 0.9344, 0.0433], ["O", 0.6741, 0.2274, 0.3737], ["Ga", 0.5509, 0.1362, 0.1388], ["Ga", 0.0236, 0.0955, 0.1263], ["O", 0.6131, 0.7503, 0.356], ["Ta", 0.1964, 0.6803, 0.6709], ["O", 0.03, 0.1359, 0.2974], ["N", 0.8048, 0.3709, 0.0778], ["O", 0.6036, 0.5215, 0.0496], ["Ta", 0.5905, 0.5814, 0.374], ["Ga", 0.697, 0.7527, 0.5902], ["O", 0.2515, 0.7465, 0.4963], ["O", 0.468, 0.6003, 0.2372], ["Ga", 0.1164, 0.9345, 0.6686], ["Ga", 0.3866, 0.0773, 0.414], ["Ta", 0.3196, 0.6836, 0.3658], ["Ta", 0.1655, 0.4398, 0.5109], ["O", 0.967, 0.4583, 0.898], ["Ga", 0.0176, 0.2931, 0.3347], ["N", 0.4348, 0.8732, 0.8232], ["O", 0.0888, 0.6187, 0.0673], ["Ta", 0.3005, 0.0701, 0.1241], ["Ga", 0.1478, 0.1229, 0.4289], ["Ga", 0.9925, 0.6154, 0.921], ["O", 0.6659, 0.9552, 0.3651], ["Ga", 0.7416, 0.488, 0.9837], ["O", 0.9827, 0.672, 0.3475], ["O", 0.0519, 0.7865, 0.6167], ["O", 0.7136, 0.5252, 0.2908], ["O", 0.9373, 0.2137, 0.0614], ["O", 0.119, 0.3217, 0.9453], ["N", 0.1649, 0.1071, 0.0453], ["O", 0.2779, 0.1185, 0.542], ["O", 0.3926, 0.8075, 0.2954], ["O", 0.6708, 0.606, 0.5325], ["N", 0.6969, 0.0968, 0.0895], ["O", 0.3524, 0.7079, 0.0392], ["O", 0.3444, 0.6772, 0.7599], ["O", 0.7456, 0.3875, 0.6065], ["O", 0.4606, 0.0945, 0.6947], ["O", 0.2805, 0.2393, 0.7783], ["Ta", 0.7645, 0.2546, 0.5101], ["O", 0.2783, 0.5386, 0.6091], ["O", 0.2582, 0.0748, 0.3053], ["Ta", 0.4948, 0.7079, 0.7659], ["Ta", 0.4308, 0.4719, 0.5788], ["O", 0.1998, 0.0272, 0.7971], ["O", 0.9831, 0.9684, 0.7612], ["O", 0.5591, 0.8108, 0.6359], ["O", 0.5583, 0.3, 0.9083], ["O", 0.0925, 0.3371, 0.1873], ["O", 0.0817, 0.4078, 0.6495], ["O", 0.8863, 0.5938, 0.6437], ["O", 0.0719, 0.0347, 0.5472], ["O", 0.0975, 0.597, 0.5452], ["O", 0.7018, 0.6878, 0.7535], ["O", 0.1506, 0.8453, 0.9619], ["Ga", 0.0465, 0.3557, 0.7976], ["Ga", 0.1695, 0.1654, 0.8743], ["O", 0.3847, 0.4519, 0.0291], ["N", 0.8262, 0.7888, 0.5029], ["O", 0.7325, 0.8726, 0.932], ["N", 0.9316, 0.9859, 0.0445], ["Ga", 0.0044, 0.9001, 0.9202], ["O", 0.8682, 0.33, 0.3675], ["Ga", 0.7608, 0.8354, 0.3563], ["Ga", 0.278, 0.9099, 0.8643], ["Ta", 0.5297, 0.8944, 0.3091], ["Ga", 0.7447, 0.5363, 0.6704], ["N", 0.5259, 0.4394, 0.4306], ["O", 0.0477, 0.4576, 0.3808], ["O", 0.5353, 0.6961, 0.9387], ["O", 0.1913, 0.7101, 0.2377], ["Ga", 0.7767, 0.2216, 0.0301], ["O", 0.5615, 0.8778, 0.1303], ["O", 0.8794, 0.1595, 0.555], ["Ta", 0.9575, 0.6902, 0.5323], ["Ga", 0.2, 0.731, 0.0626], ["O", 0.1152, 0.6291, 0.8067]]}, "run_times": ["r²SCAN and HSE06 on the channel's crystal in our DFT code (8 atoms): 8 s on 16 vCPUs (Intel Xeon).", "melt, quench and vibrations of the glass with PET-MAD, 6 runs (112 atoms): 1,549 to 3,136 s each on 4 vCPUs (AMD EPYC).", "r²SCAN relaxation of the glass in our DFT code, 6 runs (112 atoms): 292 to 611 s each on 16 vCPUs (Intel Xeon).", "levels of the glass in our DFT code, once with HSE06 and twice with dielectric-dependent PBE0, 6 runs (112 atoms): 520 to 586 s each on 16 vCPUs (Intel Xeon).", "melt and quench of the insulator on the channel with PET-MAD, 10 runs (286 atoms): 770 to 1,953 s each on 16 vCPUs (AMD EPYC, Intel Xeon).", "r²SCAN relaxation of the stack in our DFT code, 10 runs (382 atoms): 213 to 625 s each on 16 vCPUs (Intel Xeon)."]}